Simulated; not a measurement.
{"subject": "Diffusion of one Sb adatom at a B step (with a triangular microfacet) of Ti(0001)", "series": ["Adatoms at a B step (with a triangular microfacet) of Ti(0001), in which the adatom changes", "Sb adatoms at a B step (with a triangular microfacet) of metals' close-packed faces, in which the substrate's metal changes"], "substrate": "The cell has Ti₁₀₈ and one adatom, in 8.70 × 20.62 Å at 90°, and is 25.3 Å high. It was cut from the hcp crystal (a = 2.901 Å in PBEsol, and r²SCAN+rVV10's c/a of 1.580), with close-packed rows along x, and its lowest 54 atoms are held. The slab is the vicinal (1 0 -1 8) face, whose straight steps have no kinks and lie only four or five rows apart. In PBEsol the slab's moments of over 0.3 μB are of both signs. The clean slab was relaxed in each semilocal method, also from one random shake, which found nothing lower by over 0.02 eV. No other reconstruction was tried, whatever the real face does.", "method": {"PBEsol": "Plane-wave PAW in the DFT code, with a cutoff of 420 eV (the middle of a smooth one), 4 × 2 k-points shifted off Γ, Gaussian smearing of 0.15 eV extrapolated to zero, and a dipole correction. Spin is collinear, with a free moment. Each site and saddle is converged to 0.03 eV/Å on DFT's own forces, and each saddle's DFT curvature along its path is negative or nearly zero, unless a doubt says otherwise. Forces had an SCF tolerance of 1e-6 eV an atom, which is looser than the default. Each energy had the default, and the program's search for lower electronic states. In a magnetic slab that search keeps the order of the slab's moments.", "r²SCAN+rVV10": "Converged in the same way at its own lattice constant (+0.9%), with a cutoff of 450 eV. PBEsol's points didn't give its barriers, so it had a search of its own, from those paths.", "RPBE": "Converged in the same way at its own lattice constant (+2.3%), with a cutoff of 420 eV. PBEsol's points didn't give its barriers, so it had a search of its own, from those paths.", "search": "The learned potential PET-MAD-S v1.6.0, corrected to this case's 64 PBEsol points, proposed the structures. From 21 unlike places it found 8 sites and traced 10 paths between sites, and 4 exchanges with one surface atom, of which DFT followed the lowest if it came within about 0.6 eV of the hops. Every energy here is DFT's, but which sites a saddle joins, and the stability of each point in other directions, rest on that corrected potential.", "left_out": "The energies have no zero-point or thermal part, and no spin–orbit coupling. The cell is neutral, and the surface has no defects but those named."}, "known_errors": ["Against 5 measured barriers along steps, r²SCAN+rVV10's median error is 35% (0.27 eV), and against 10 measured Ehrlich–Schwoebel barriers it is 0.15 eV (120% of their mean size), with 0.68 eV the worst. PBEsol's are 39% and 136%, and RPBE's 30% and 98%. Always guessing the median measured value would err by 18% and 0.05 eV (44%), so both miss our marks. It was noticed afterwards that one measured descent probably counts from a trap at the step's brink. Counted so, r²SCAN+rVV10's median error falls to 0.10 eV (85%), which still misses. Real steps have kinks, at which descent can be easier. On flat faces, mostly of metals, r²SCAN+rVV10's barriers have a median error of 26% against 87 measurements, which misses our mark of 20%.", "Against 26 measured adsorption energies of metal atoms, nearly all on metals, r²SCAN+rVV10's median error is 26% (0.53 eV; always guessing the measured median gives 15%), and it binds too strongly in 21. That misses our mark of 10%.", "A harder search from other starts, begun on another potential, was made for 7 random cases of this sort (1 slower one had not ended, and may do worse). It changed none of 27 barriers by over 0.03 eV, and 1 more had a value in only one of the searches. Rearranged structures are only met by chance, and it met one over 0.1 eV below the usual search's lowest in none of those cases.", "In 4 random cases at steps, one more layer with a finer k-mesh and more vacuum changed barriers by a mean of 0.02 eV (4% of their mean size) and at most 0.05 eV, and adsorption energies by a mean of 0.01 eV (1% or less of their mean size) and at most 0.01 eV. It changed one case's Ehrlich–Schwoebel barriers by more, from +0.09 to -0.06 eV by a hop, and from -0.07 to -0.16 by exchange. Wider terraces weren't tried. "], "meanings": "An adsorption energy is from the clean slab and the free atom, and is negative where the atom binds. The terrace's hop runs along the step, between the first and second rows behind the edge's own. A barrier for descending counts from the lowest site at the brink, or from the terrace's if the brink has none. An Ehrlich–Schwoebel barrier is the descent's saddle less that of the terrace's hop. In an exchange the adatom takes the place of an atom of the edge, and pushes it out to the step's foot. Exchange on the terrace and along the foot isn't covered, though on some (100) faces it is the terrace's easier move.", "doubts": ["Some of these results are doubtful; see the notes after them."], "energies_eV": {"barrier for hopping on the terrace": {"PBEsol": 0.092, "r²SCAN+rVV10": 0.112, "RPBE": 0.05}, "barrier for hopping along the step's foot": {"PBEsol": 0.194, "RPBE": 0.264}, "barrier for descending by a hop": {"r²SCAN+rVV10": 1.012, "RPBE": 0.884}, "Ehrlich–Schwoebel barrier, by a hop": {"r²SCAN+rVV10": 0.72, "RPBE": 0.78}, "barrier for descending by exchange": {"PBEsol": 0.006, "r²SCAN+rVV10": 0.17, "RPBE": 0.059}, "Ehrlich–Schwoebel barrier, by exchange": {"PBEsol": -0.061, "r²SCAN+rVV10": -0.122, "RPBE": -0.045}, "energy at the step's foot, from the terrace": {"PBEsol": -0.587, "r²SCAN+rVV10": -0.727, "RPBE": -0.563}, "adsorption energy at the step's foot": {"PBEsol": -5.47, "r²SCAN+rVV10": -5.292, "RPBE": -4.529}}, "not_found": ["The barrier for hopping along the step's foot isn't given in r²SCAN+rVV10, as its route has two near copies of one saddle at unlike heights, and in unlike magnetic states of the step's edge.", "The barrier for descending by a hop isn't given in PBEsol, as the lowest route that was found passes between the edge's atoms, and isn't a hop over the edge."], "agreement_between_methods": ["The barrier for hopping along the step's foot spans 0.070 eV among these 2 methods, or 31% of their mean size.", "The adsorption energy at the step's foot spans 0.941 eV among these 3 methods, or 18% of their mean size.", "Of descent by a hop and descent by exchange, descent by exchange is lower in r²SCAN+rVV10 and RPBE.", "They agree on the sign of each energy that more than one of them gives."], "rates_per_second": {"about": "At 25, 100, 250 and 400 °C, for crossing one copy of that saddle from the site that its barrier counts from, by transition-state theory with no tunnelling or recrossing. Every method takes PBEsol's prefactors, which treat the adatom alone, on a held slab, as a quantum harmonic oscillator. The prefactors haven't been checked against measurements, and an error of 0.1 eV in a barrier changes a rate 49-fold at 25 °C and 5.6-fold at 400 °C.", "hopping on the terrace": {"prefactor": "1.9e12, 1.9e12, 1.9e12, 1.9e12 (from vibrations of 1.6, 2.7 and 4.0 THz at the site, and 2.2 and 4.1 THz across the saddle)", "note": "The barrier is under 3 kT from 25 °C in RPBE, and from 100 °C in PBEsol, and from 250 °C in r²SCAN+rVV10. The motion is then no longer by separate hops, and the rate is only a scale.", "PBEsol": "5.3e10, 1.1e11, 2.5e11, 3.9e11", "r²SCAN+rVV10": "2.4e10, 5.8e10, 1.6e11, 2.7e11", "RPBE": "2.7e11, 4.0e11, 6.2e11, 8.0e11", "fastest_over_slowest": "11, 6.9, 4, 2.9"}, "hopping along the step's foot": {"prefactor": "2.4e12, 2.4e12, 2.3e12, 2.3e12 (from vibrations of 2.8, 3.3 and 3.8 THz at the site, and 3.5 and 4.2 THz across the saddle)", "PBEsol": "1.2e9, 5.6e9, 3.2e10, 8.3e10", "RPBE": "8.1e7, 6.4e8, 6.7e9, 2.5e10", "fastest_over_slowest": "15, 8.8, 4.7, 3.3"}, "descending by a hop": {"prefactor": "1.9e12, 1.9e12, 1.9e12, 1.9e12 (assumed to be that for hopping on the terrace, so these rates may be tenfold off or more)", "r²SCAN+rVV10": "1.5e-5, 4.1e-2, 3.4e2, 5.0e4", "RPBE": "2.2e-3, 2.2e0, 5.8e3, 4.6e5", "fastest_over_slowest": "1.5e2, 54, 17, 9.1"}, "descending by exchange": {"prefactor": "1.9e12, 1.9e12, 1.9e12, 1.9e12 (assumed to be that for hopping on the terrace, so these rates may be tenfold off or more)", "note": "The barrier is under 3 kT from 25 °C in PBEsol and RPBE, and from 400 °C in r²SCAN+rVV10. The motion is then no longer by separate hops, and the rate is only a scale.", "PBEsol": "1.5e12, 1.6e12, 1.7e12, 1.7e12", "r²SCAN+rVV10": "2.5e9, 9.6e9, 4.4e10, 1.0e11", "RPBE": "1.9e11, 3.0e11, 5.1e11, 6.8e11", "fastest_over_slowest": "5.9e2, 1.6e2, 38, 17"}}, "sites_and_saddles_in_PBEsol": {"terrace site": {"nearest_neighbours_A": "2 Ti at 2.71, 1 Ti at 2.99, 1 Ti at 3.00", "distance_beyond_the_edge's_row_A": -3.71, "height_over_the_edge's_row_A": 2.1, "most_displaced_atom_of_the_slab": "Ti, by 0.28 Å", "adatom's_Hirshfeld_moment_muB_along_the_top_layer's": 0.0, "change_in_the_work_function_eV": 0.08, "atoms_around_the_adatom_A": "Sb 0.00 0.00 0.00; Ti 0.83 1.88 -1.76; Ti -0.80 -1.08 -2.35; Ti 2.00 -0.87 -2.03; Ti -2.07 1.52 -1.56; Ti 0.69 0.32 -4.12"}, "saddle on the terrace": {"energy_over_the_terrace_site_eV": 0.092, "nearest_neighbours_A": "1 Ti at 2.68, 2 Ti at 2.81", "distance_beyond_the_edge's_row_A": -3.72, "height_over_the_edge's_row_A": 2.16, "most_displaced_atom_of_the_slab": "Ti, by 0.26 Å", "adatom's_Hirshfeld_moment_muB_along_the_top_layer's": 0.01, "change_in_the_work_function_eV": 0.08, "adatom's_rough_share_of_the_motion_along_the_path": 0.66, "atoms_around_the_adatom_A": "Sb 0.00 0.00 0.00; Ti 0.00 -1.03 -2.47; Ti 1.45 1.70 -1.70; Ti -1.46 1.69 -1.70; Ti 2.78 -0.90 -2.10; Ti -2.79 -0.90 -2.10"}, "site at the brink": {"energy_over_the_terrace_site_eV": 0.025, "nearest_neighbours_A": "1 Ti at 2.71, 1 Ti at 2.74, 1 Ti at 2.89, 1 Ti at 2.95", "distance_beyond_the_edge's_row_A": -1.17, "height_over_the_edge's_row_A": 2.03, "most_displaced_atom_of_the_slab": "Ti, by 0.38 Å", "adatom's_Hirshfeld_moment_muB_along_the_top_layer's": 0.01, "change_in_the_work_function_eV": 0.17, "atoms_around_the_adatom_A": "Sb 0.00 0.00 0.00; Ti 0.80 -1.10 -2.34; Ti -0.91 1.92 -1.74; Ti 1.84 1.47 -1.67; Ti -2.06 -0.75 -1.97; Ti -0.65 0.30 -4.08"}, "saddle of the descent by a hop, whose barrier isn't given": {"energy_over_the_terrace_site_eV": 0.772, "nearest_neighbours_A": "1 Ti at 2.71, 2 Ti at 2.76", "distance_beyond_the_edge's_row_A": -0.6, "height_over_the_edge's_row_A": 1.96, "most_displaced_atom_of_the_slab": "Ti, by 1.81 Å, with its neighbours 1 Ti at 2.52, 2 Ti at 2.67 Å", "adatom's_Hirshfeld_moment_muB_along_the_top_layer's": 0.0, "change_in_the_work_function_eV": 0.11, "adatom's_rough_share_of_the_motion_along_the_path": 0.28, "atoms_around_the_adatom_A": "Sb 0.00 0.00 0.00; Ti -0.02 -1.45 -2.29; Ti 1.89 0.89 -1.80; Ti -1.90 0.89 -1.79; Ti 2.76 -1.71 -2.07; Ti -2.80 -1.71 -2.07; Ti -0.01 1.98 -3.60"}, "saddle of the descent by exchange": {"energy_over_the_terrace_site_eV": 0.031, "nearest_neighbours_A": "2 Ti at 2.72, 1 Ti at 2.91, 1 Ti at 2.92", "distance_beyond_the_edge's_row_A": -1.09, "height_over_the_edge's_row_A": 1.97, "most_displaced_atom_of_the_slab": "Ti, by 0.62 Å", "adatom's_Hirshfeld_moment_muB_along_the_top_layer's": 0.0, "change_in_the_work_function_eV": 0.15, "adatom's_rough_share_of_the_motion_along_the_path": 0.19, "atoms_around_the_adatom_A": "Sb 0.00 0.00 0.00; Ti 0.94 -1.19 -2.25; Ti -0.66 2.10 -1.60; Ti -1.95 -0.89 -1.97; Ti 2.00 1.37 -1.63; Ti -0.52 0.25 -3.96; Ti -3.43 1.53 -1.67"}, "site at the step's foot": {"energy_over_the_terrace_site_eV": -0.587, "nearest_neighbours_A": "2 Ti at 2.79, 2 Ti at 2.82, 1 Ti at 2.93", "distance_beyond_the_edge's_row_A": 2.41, "height_over_the_edge's_row_A": 0.22, "most_displaced_atom_of_the_slab": "Ti, by 0.08 Å", "adatom's_Hirshfeld_moment_muB_along_the_top_layer's": 0.0, "change_in_the_work_function_eV": 0.13, "atoms_around_the_adatom_A": "Sb 0.00 0.00 0.00; Ti 1.51 1.17 -2.04; Ti -1.51 1.16 -2.04; Ti -1.52 -2.27 -0.72; Ti 1.52 -2.27 -0.72; Ti 0.00 -1.25 -2.66; Ti 0.00 3.73 -1.47"}, "saddle along the step's foot": {"energy_over_the_terrace_site_eV": -0.392, "nearest_neighbours_A": "1 Ti at 2.64, 1 Ti at 2.71, 2 Ti at 2.99", "distance_beyond_the_edge's_row_A": 2.34, "height_over_the_edge's_row_A": 0.03, "most_displaced_atom_of_the_slab": "Ti, by 0.50 Å", "adatom's_Hirshfeld_moment_muB_along_the_top_layer's": 0.0, "change_in_the_work_function_eV": 0.06, "adatom's_rough_share_of_the_motion_along_the_path": 0.71, "atoms_around_the_adatom_A": "Sb 0.00 0.00 0.00; Ti 0.00 1.56 -2.13; Ti 0.00 -2.68 -0.45; Ti 1.41 -1.23 -2.33; Ti -1.41 -1.23 -2.33; Ti -2.84 1.13 -1.74; Ti 2.85 1.13 -1.74; Ti -2.95 -2.31 -0.51; Ti 2.95 -2.32 -0.51"}}, "clean_surface": {"work_function_eV": {"PBEsol": 4.04, "r²SCAN+rVV10": 3.88, "RPBE": 3.73}, "largest_Hirshfeld_moment_of_an_atom_muB": {"PBEsol": 0.6, "r²SCAN+rVV10": 1.8, "RPBE": 1.23}}, "free_atom": {"moment_muB": {"PBEsol": 3.0, "r²SCAN+rVV10": 3.0, "RPBE": 3.0}}, "notes_on_the_results": {"doubts": ["For the saddle on the terrace, the program warned in PBEsol that it couldn't confirm the electronic state as the lowest."]}, "run_times": ["r²SCAN+rVV10 relaxation of a bulk metal in the DFT code (2 atoms): 12 s on 8 vCPUs (AMD EPYC).", "r²SCAN+rVV10 relaxation of a clean slab (108 atoms): 9,922 s on 16 vCPUs (AMD EPYC).", "PBEsol relaxation of a bulk metal in the DFT code (2 atoms): 9 s on 8 vCPUs (AMD EPYC).", "PBEsol relaxation of a clean slab, 2 runs (108 atoms): 1,695 to 2,604 s each on 16 vCPUs (AMD EPYC, Intel Xeon).", "search for sites and paths on the learned potential PET-MAD-S v1.6.0 (109 atoms): 536 s on 8 vCPUs (Intel Xeon).", "PBEsol single points that steer the search in the DFT code, 9 runs (109 atoms): 25 to 62 s each on one H100.", "search for sites and paths on the learned potential PET-MAD-S v1.6.0, corrected to the DFT points so far, 17 runs (109 atoms): 331 to 2,177 s each on 8 vCPUs (AMD EPYC, Intel Xeon).", "PBEsol points that settle a minimum, and its search for lower states, in the DFT code, 4 runs (109 atoms): 66 to 119 s each on one H100.", "PBEsol points that settle a saddle, and its search for lower states, in the DFT code, 8 runs (109 atoms): 93 to 218 s each on one H100.", "PBEsol single point of a clean slab, with the search for lower states, in the DFT code (108 atoms): 4,026 s on 16 vCPUs (Intel Xeon 6975P-C).", "PBEsol states of a free atom in the DFT code (1 atoms): 12 s on 8 vCPUs (AMD EPYC).", "PBEsol single points for the adatom's vibrations in the DFT code, 4 runs (109 atoms): 56 to 88 s each on one H100.", "r²SCAN+rVV10 single point of a clean slab, with the search for lower states, in the DFT code (108 atoms): 2,130 s on 16 vCPUs (AMD EPYC).", "r²SCAN+rVV10 states of a free atom in the DFT code (1 atoms): 40 s on 8 vCPUs (AMD EPYC).", "r²SCAN+rVV10 points that settle a minimum, and its search for lower states, in the DFT code, 7 runs (109 atoms): 85 to 142 s each on one H100.", "r²SCAN+rVV10 points that settle a saddle, and its search for lower states, in the DFT code, 13 runs (109 atoms): 88 to 185 s each on one H100.", "r²SCAN+rVV10 single points that steer the search in the DFT code, 9 runs (109 atoms): 35 to 52 s each on one H100.", "RPBE relaxation of a bulk metal in the DFT code (2 atoms): 9 s on 8 vCPUs (AMD EPYC).", "RPBE relaxation of a clean slab, 2 runs (108 atoms): 930 to 3,519 s each on 16 vCPUs (Intel Xeon).", "RPBE single point of a clean slab, with the search for lower states, in the DFT code (108 atoms): 2,625 s on 16 vCPUs (AMD EPYC 9755).", "RPBE states of a free atom in the DFT code (1 atoms): 14 s on 8 vCPUs (AMD EPYC).", "RPBE points that settle a minimum, and its search for lower states, in the DFT code, 4 runs (109 atoms): 62 to 78 s each on one H100.", "RPBE points that settle a saddle, and its search for lower states, in the DFT code, 7 runs (109 atoms): 69 to 97 s each on one H100.", "RPBE single points that steer the search in the DFT code, 2 runs (109 atoms): 17 to 27 s each on one H100."]}